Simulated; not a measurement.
{"formula": "LiAl3", "space_group": "Pm-3m", "property": "the elastic constants, and the bulk, shear and Young's moduli, in a hybrid", "method": {"name": "small strains in a hybrid, starting from the crystal as relaxed in r²SCAN0", "program": "dft", "run_in": "r²SCAN0", "in_general": "The crystal is strained slightly along each independent direction, in the hybrid that relaxed it and its own magnetic order. Each cell's atoms are relaxed on a coarse k-mesh, and r²SCAN's change of stress on a fine one corrects for that, except in a magnetic or correlated insulator, or where a strain nearly closes r²SCAN's gap. The moduli are Hill's means at 0 K. The DFT code relaxes the crystal and each strained cell's atoms, and gives the stresses. Our own scripts combine them and fit the constants.", "caveats": ["Those differ slightly, which adds to the error of any difference between the runs, and can by itself fail a check."]}, "caution": "Some of these results are doubtful; see the notes after them.", "values": {"bulk_modulus_in_GPa": 72, "shear_modulus_in_GPa": null, "Young's_modulus_in_GPa": null}, "structure": {"cell": {"a": 4}, "sites": [["Li", "1a", 0, 0, 0], ["Al", "3c", 0, 0.5, 0.5]], "relaxed_in": "r²SCAN0", "starting_structure": "a calculated one from the Materials Project"}, "notes_on_the_results": {"notes": ["There are no reliable elastic constants in r²SCAN0. The stiffness against some strain depends too strongly on the k-mesh. With 686 k-points on the coarse mesh in place of 500, the bulk and shear moduli are 71.5 and 56.7 GPa, and single strains' stiffnesses move by up to 53%.", "A linear fit to the stresses all the same gives, in GPa, C₁₁ = 155, C₁₂ = 30.8, C₄₄ = 33.0 (atoms relaxed under strains of about 2%). Hill's mean of those gives a bulk modulus of 72.2 GPa and a shear modulus of 42.6 GPa. These numbers may be far off, and don't count as results.", "Of them, the bulk modulus does hold on both meshes."], "on_the_method": {"caveats": ["There are no reliable elastic constants in r²SCAN0. The stiffness against some strain depends too strongly on the k-mesh. With 686 k-points on the coarse mesh in place of 500, the bulk and shear moduli are 71.5 and 56.7 GPa, and single strains' stiffnesses move by up to 53%."]}}, "run_times": {"this_calculation": ["r²SCAN relaxation in a fixed cell for the elastic constants, 3 runs (4 atoms, 18×18×18 k-mesh, 1 step): 2 to 9 s each on 16 vCPUs, summing to 16 s.", "r²SCAN0 relaxation in a fixed cell for the elastic constants, 2 runs (4 atoms, 500 k-points, 1 step): 35 to 40 s each on 16 vCPUs (AMD EPYC).", "r²SCAN single point for the elastic constants, 4 runs (4 atoms): from 4 s (500 k-points) to 5 s (686 k-points) on 4 vCPUs (AMD EPYC), summing to 18 s.", "r²SCAN single point for the elastic constants, 2 runs (4 atoms, 18×18×18 k-mesh): 2 to 3 s each on 16 vCPUs (AMD EPYC).", "r²SCAN0 single point for the elastic constants, 2 runs (4 atoms, 686 k-points): 33 to 41 s each on 16 vCPUs.", "Together these used 47 vCPU-minutes."]}}